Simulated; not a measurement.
{"material": "amorphous Hf₅₀Ti₂₂Zr₁₈Si₁₀ oxide", "family": "amorphous high-κ oxides", "design": {"base": "Hf", "second": "Zr", "second_percent": 18, "third": "Si", "third_percent": 10, "fourth": "Ti", "fourth_percent": 22, "nitrogen": 0}, "nominal_atomic_percent": {"Hf": 16.67, "O": 66.67, "Si": 3.33, "Ti": 7.33, "Zr": 6.0}, "method": "The learned potential PET-MAD-S 1.6 cooled 6 melts of about 100 atoms (starting temperature 4000 to 4400 K) at 88 to 96 K/ps, with its pressure corrected to DFT's, to 45% of their starting temperature, and then to 300 K in a few ps. r²SCAN+rVV10 then relaxed each glass's atoms and volume at 0 K. Springs kept the hot anions from pairing. So fast a quench leaves more disorder than a real glass has, and the composition may really crystallise or unmix. VASP then calculated the cells in r²SCAN+rVV10 at one k-point, without spin. A cell counts as relaxed if no force is over 0.15 eV/Å. A learned potential proposes how the ions follow a strain or a field, and directions in which it slides are pinned. That can leave one cell's modulus a fifth too high. The moduli are Voigt's averages, an upper bound. Neighbours are counted within 1.32 times the cation's usual distance to its three nearest anions, and their means are over the cations. The mean bond length averages each kind of bond's median. The formation energy is from the elements' crystals and molecules, whose runs had their own cutoff and k-meshes, with no correction. The electrons' responses are plain r²SCAN's. The spectrum is of independent electrons on a finer mesh, with the empty bands raised by HSE06's shift. Tauc's line is fitted where α is 30,000 to 200,000 per cm, and no gap is given where it ends well below the cells' lowest transitions. The index is at 633 nm, from ε∞ in a finite field, with that spectrum's dispersion.", "check_against_measurements": {"summary": "Against measurements on dense films and bulk glasses of oxides and oxynitrides, this method's mean error, and its root-mean-square error in a change, were: density 1% low and 5% (45 cases); Young's modulus 18% low and 21% (29 cases); index 1% high and 3% (34 cases); dielectric constant κ 3% low and 37% (76 cases); Tauc gap 13% low and 23% (31 cases, and 1 with no value). Over amorphous materials of all sorts, they were 1% high and 2% for 50 bond lengths, and 1% high and 13% for 53 coordination numbers. No formation energy or thermal conductivity was compared.", "properties": {"density": {"bar": "met", "least_change_taken_as_resolved": "12%"}, "Young's modulus": {"bar": "missed, with an error in a change of 21% (23% among films), against a bar of 11% and 64% for predicting no change", "least_change_taken_as_resolved": "26%"}, "refractive index": {"bar": "missed, with an error in a change of 4.1% among films, against a bar of 3.5% and 19% for predicting no change", "least_change_taken_as_resolved": "7%"}, "dielectric constant κ": {"bar": "missed, with an error in a change of 37% (45% among films), against a bar of 15% and 90% for predicting no change", "least_change_taken_as_resolved": "57%"}, "Tauc gap": {"bar": "missed, with an error in a change of 23%, against a bar of 9% and 39% for predicting no change", "least_change_taken_as_resolved": "26%"}, "mean bond length": {"bar": "missed, with an error in a change of 2.7% among films, against a bar of 2% and 22% for predicting no change", "least_change_taken_as_resolved": "4%"}, "mean coordination number": {"bar": "missed, with an error in a change of 13% (15% among films), against a bar of 10% and 69% for predicting no change", "least_change_taken_as_resolved": "17%"}}}, "density_g_per_cm3": {"mean": 6.904, "standard_error": 0.072, "cells": 6}, "youngs_modulus_gpa": {"mean": 125.051, "standard_error": 8.408, "cells": 6}, "refractive_index": {"mean": 2.116, "standard_error": 0.015, "cells": 4}, "static_dielectric_constant": {"mean": 20.192, "standard_error": 1.044, "cells": 4}, "tauc_gap_ev": {"mean": 4.415, "standard_error": 0.043, "cells": 4}, "mean_coordination": {"mean": 6.01, "standard_error": 0.035, "cells": 6}, "mean_bond_length_angstrom": {"mean": 2.047, "standard_error": 0.002, "cells": 6}, "formation_energy_ev_per_atom": {"mean": -3.533, "standard_error": 0.008, "cells": 6}, "reuss_lower_bound_on_youngs_modulus_gpa": 96.096, "neighbours": {"Hf": {"O": {"number": 6.48, "median_distance_angstrom": 2.107}}, "O": {"Hf": {"number": 1.62, "median_distance_angstrom": 2.107}, "Si": {"number": 0.202, "median_distance_angstrom": 1.635}, "Ti": {"number": 0.6, "median_distance_angstrom": 1.931}, "Zr": {"number": 0.582, "median_distance_angstrom": 2.143}}, "Si": {"O": {"number": 4.05, "median_distance_angstrom": 1.635}}, "Ti": {"O": {"number": 5.455, "median_distance_angstrom": 1.931}}, "Zr": {"O": {"number": 6.472, "median_distance_angstrom": 2.143}}}, "spectrum": {"note": "Near and below the gap it includes the defect states that so fast a quench leaves.", "photon_energy_ev": [3.4, 3.9, 4.4, 4.9, 5.4, 5.9, 6.4, 6.9, 7.4], "epsilon_2": [0.0, 0.0, 0.016, 0.334, 1.146, 2.041, 2.762, 3.4, 4.224]}, "notes_on_the_results": {"remarks": ["HSE06's highest filled and lowest empty levels at Γ, which may be a defect's, lie 4.47, 4.41, 4.42, 4.21 eV apart in the cells. It puts the six levels on each side of the gap 1.24 eV further apart, on average, than r²SCAN does.", "Tauc's line is fitted to the cells' mean r²SCAN spectrum of independent electrons, raised by that much, where α is 30,000 to 200,000 cm⁻¹. α first reaches 10,000 cm⁻¹ at 4.70 eV and 100,000 cm⁻¹ at 5.35 eV.", "The cells' own indices are 2.151, 2.089, 2.131, 2.092, and those cells' mean density is 6.890 g/cm³."]}, "run_times": ["melt and quench on the learned potential PET-MAD-S 1.6 (with VASP's single points, to correct its pressure), 6 runs (99 to 102 atoms): 3,058 to 5,900 s each on 4 vCPUs (Intel Xeon).", "r²SCAN+rVV10 relaxation in VASP, 6 runs (99 to 102 atoms): 454 to 7,724 s each on 16 vCPUs (AMD EPYC).", "r²SCAN response to a field in VASP, 4 runs (99 to 102 atoms): 1,240 to 2,937 s each on 16 vCPUs (AMD EPYC, Intel Xeon).", "r²SCAN+rVV10 force constants in VASP, 4 runs (99 to 102 atoms): 754 to 1,431 s each on 16 vCPUs (AMD EPYC, Intel Xeon).", "r²SCAN+rVV10 elastic constants in VASP, 6 runs (99 to 102 atoms): 1,137 to 3,306 s each on 16 vCPUs (AMD EPYC, Intel Xeon).", "HSE06 levels in VASP, 4 runs (99 to 102 atoms): 237 to 288 s each on 16 vCPUs (AMD EPYC, Intel Xeon).", "r²SCAN optical spectrum in VASP, 4 runs (99 to 102 atoms): 855 to 1,489 s each on 16 vCPUs (AMD EPYC)."]}